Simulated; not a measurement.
{"material": "amorphous SiO₂/largely crystalline HfO₂ with an oxide layer of 75% Lu and 25% Ga", "family": "dipole layers between amorphous silica and largely crystalline hafnia", "design": {"dopant": "Ga", "codopant": "Lu", "share": 75}, "added_cations_1e14_per_cm2": {"Ga": 1.81, "Lu": 5.44}, "method": "Learned potentials made this structure. NEP89 quenched the two films, and PET-MAD relaxed them, and then, with every mass set to 25 u, melted the middle of the stack at 5000 K, held it at 3200 K for 4.5 ps, cooled it to 1400 K in 9 ps and then to 100 K, and relaxed it. r²SCAN at 500 eV (PAW, Γ point, dipole correction) then relaxed it for up to 12 steps, towards 0.12 eV/Å. Atoms tagged 0 stayed where the potentials put them, and those tagged 2 moved as one body. The undoped stacks' and crystalline oxides' values were calculated beforehand in the DFT code, with the same PAW files. A threshold shift is the vacuum step of a blank, which is the same stack with a layer of HfO₂, less this stack's.", "check_against_measurements": "This method missed its check: for six elements, differences between mean shifts were 0.32 V off, where 0.25 was allowed and predicting no change gives 0.44. That supports a large change's direction, and not its size. The other quantities are unchecked. No measured shift was compared for Ga. No measured shift was compared for Lu.", "limits": "There is no silicon channel, gate metal or fixed charge, and the layer was put at the interface by hand. The potentials have no explicit long-range electrostatics. PET-MAD's energies favour large dipoles more than r²SCAN's do, so it probably exaggerates differences between layers. The slab's free faces can set its gap. The melt's height is fixed by an assumed volume for each oxide, which the added thickness mostly repeats.", "note": "This is one small glass. Its step scatters from glass to glass by 0.6 to 1.2 V, depending on the layer, so only the mean of many is a prediction. A state's shares are as the DFT code divides it among the atoms, and another division would give other shares.", "zero_of_the_shifts": "The blank only adds HfO₂ to HfO₂, which should shift nothing, yet its vacuum step lies 0.26 ± 0.05 V from that of the stack with no layer, for an unknown cause. So the zero of these shifts is unsure by about that much, and those from the blank were mostly more negative than the measured ones. This layer's mean shift is negative from the blank and positive from the stack with no layer, so the calculation doesn't show which way it moves a threshold.", "threshold_shift_of_all_cells_V": {"mean": -0.138, "standard_error": 0.07, "cells": 128, "mean_from_the_stack_with_no_layer": 0.127}, "r2SCAN": {"vacuum_step_hafnia_less_silica_eV": -0.686, "slab_gap_eV": 3.799, "highest_filled_state_shares": {"Si": 0.0, "O": 0.94, "Hf": 0.03, "Lu": 0.02, "Ga": 0.0}, "lowest_empty_state_shares": {"Si": 0.01, "O": 0.4, "Hf": 0.58, "Lu": 0.01, "Ga": 0.01}, "threshold_shift_V": -0.842, "largest_force_left_eV_per_angstrom": 0.112, "dopants": {"Ga": {"effective_coordination_number": 4.01, "oxygen_bond_angstrom": 1.85, "share_of_its_oxygens_on_Si": 0.12, "share_of_its_oxygens_on_Hf": 0.75}, "Lu": {"effective_coordination_number": 5.13, "oxygen_bond_angstrom": 2.227, "share_of_its_oxygens_on_Si": 0.54, "share_of_its_oxygens_on_Hf": 0.46}}, "Si_O_Si_bridges": 40, "oxygens_on_one_Si": 16, "O_O_bonds": 0}, "structure_from_the_learned_potentials": {"cell_angstrom": [10.5, 10.5, 29.0], "elements": "Si O O O O O O O O O Si O Si O O Si Si Si O O O O Si O O O O O Si O O Si O O O Si Si O O O O O O O O Si O Si O O Si Si Si O Si Si Si Si O O Si O O Si O O O Si O O Si O O O Hf Hf Hf O O Hf Hf O O O O Hf O O O Hf O O Hf O O O Hf O O Hf Hf Hf O Hf O O O O Hf O Hf O O O Hf Hf O O O O Hf O Hf O Hf O O O O Hf O O O O O O O Hf O O O O Hf Hf O Lu Lu Lu O O O Ga O O O Lu Lu O Ga Lu O O O O", "tags": "10111111100010110000100100100100111111000100100010111111100011001100011121121111111122221112121212122121122122222111212221212212122211211121122211111111111111111111", "positions_angstrom": [[6.488, 4.526, 11.851], [1.604, 3.578, 8.681], [8.752, 1.565, 9.993], [10.233, 4.391, 10.498], [9.893, 5.696, 13.69], [8.366, 9.584, 9.766], [6.383, 1.422, 11.247], [5.888, 4.616, 10.328], [2.572, 0.046, 10.183], [5.848, 6.997, 9.044], [1.526, 3.075, 7.148], [8.261, 9.441, 5.417], [7.931, 1.958, 11.343], [1.726, 1.472, 7.083], [6.444, 0.685, 18.116], [2.823, 5.616, 11.831], [8.939, 3.014, 6.063], [4.393, 4.19, 7.09], [9.164, 0.213, 7.54], [5.529, 4.785, 6.032], [3.945, 0.648, 12.298], [5.599, 0.946, 6.246], [9.341, 0.075, 5.922], [0.22, 8.338, 10.039], [7.541, 5.536, 7.601], [2.897, 3.779, 6.485], [7.286, 5.038, 17.782], [0.413, 10.182, 5.661], [8.28, 0.438, 8.861], [1.584, 6.714, 11.553], [4.138, 5.215, 8.323], [7.196, 8.347, 6.049], [2.3, 4.289, 11.063], [9.018, 8.142, 12.0], [1.354, 0.781, 12.598], [7.787, 5.608, 16.275], [1.51, 7.341, 10.036], [3.124, 5.65, 13.382], [1.435, 9.415, 7.901], [3.192, 10.084, 6.012], [8.231, 4.339, 5.36], [8.562, 1.23, 12.7], [5.116, 2.912, 7.786], [6.744, 0.899, 8.575], [8.466, 6.939, 9.777], [7.1, 5.345, 6.042], [7.702, 2.66, 7.087], [7.386, 6.855, 8.545], [1.296, 6.024, 9.144], [7.171, 6.848, 5.362], [1.17, 4.535, 9.873], [4.936, 5.757, 9.639], [2.53, 10.446, 11.823], [7.873, 3.589, 11.622], [2.902, 9.589, 8.915], [9.142, 8.336, 10.392], [5.552, 0.409, 12.235], [1.708, 10.411, 6.644], [7.702, 8.119, 7.579], [9.097, 1.572, 5.271], [5.513, 7.551, 15.902], [8.168, 9.724, 14.205], [4.488, 10.1, 8.241], [6.295, 1.896, 7.384], [2.865, 8.092, 9.515], [2.318, 8.988, 12.483], [5.653, 8.899, 6.067], [4.717, 10.113, 6.632], [10.487, 3.394, 6.574], [5.314, 9.015, 16.514], [7.699, 0.768, 14.085], [4.045, 6.215, 10.906], [4.768, 6.044, 23.728], [2.719, 9.789, 15.253], [5.251, 5.767, 18.497], [6.207, 9.547, 22.202], [2.721, 4.289, 15.723], [5.949, 7.714, 18.544], [1.046, 9.526, 20.128], [7.866, 0.686, 19.552], [4.951, 9.612, 18.409], [3.82, 2.824, 14.787], [6.635, 2.664, 19.977], [6.503, 5.818, 20.122], [2.326, 6.046, 23.677], [0.956, 2.546, 22.196], [10.019, 9.545, 23.728], [5.092, 0.796, 21.91], [1.868, 6.092, 15.567], [5.98, 3.051, 14.852], [0.764, 7.73, 17.906], [10.341, 7.796, 21.914], [5.331, 2.397, 18.403], [5.093, 7.794, 21.915], [6.005, 9.393, 12.06], [10.342, 4.296, 21.912], [1.267, 9.462, 16.574], [2.326, 2.546, 23.67], [7.286, 4.569, 15.183], [8.872, 4.294, 23.305], [6.21, 2.545, 22.207], [8.215, 4.313, 19.541], [10.019, 6.045, 23.728], [7.596, 7.916, 19.67], [1.113, 0.638, 17.849], [5.092, 4.294, 21.914], [2.368, 0.793, 21.715], [5.663, 3.826, 13.01], [0.958, 6.046, 22.202], [2.326, 9.549, 23.675], [3.62, 4.293, 23.302], [7.577, 2.548, 23.684], [7.62, 4.291, 21.721], [3.898, 1.061, 18.456], [2.432, 4.471, 19.593], [2.241, 7.957, 19.481], [7.62, 0.801, 21.721], [2.186, 4.056, 17.659], [7.619, 7.795, 21.72], [4.767, 9.544, 23.726], [3.62, 0.794, 23.3], [10.075, 4.422, 18.601], [6.206, 6.044, 22.204], [4.379, 3.981, 19.271], [3.621, 7.794, 23.304], [7.577, 9.549, 23.675], [6.368, 9.637, 20.139], [2.37, 4.297, 21.716], [2.9, 9.028, 17.821], [8.872, 7.795, 23.304], [10.02, 2.544, 23.725], [10.341, 0.795, 21.91], [1.16, 6.071, 20.028], [8.955, 2.286, 18.961], [4.768, 2.543, 23.729], [1.521, 2.543, 19.894], [3.522, 6.342, 19.272], [2.262, 0.544, 19.563], [7.577, 6.046, 23.677], [8.726, 9.453, 19.117], [8.894, 6.381, 19.552], [2.37, 7.795, 21.72], [0.957, 9.546, 22.2], [8.873, 0.795, 23.305], [0.334, 0.33, 15.249], [2.2, 1.32, 14.533], [6.979, 7.998, 13.223], [0.354, 2.644, 17.648], [9.385, 5.987, 16.513], [1.237, 3.032, 15.544], [4.713, 6.279, 16.572], [10.321, 6.252, 18.394], [6.062, 0.938, 13.734], [0.538, 8.222, 14.891], [7.097, 5.989, 12.252], [2.862, 7.767, 14.162], [10.355, 9.742, 13.525], [5.329, 3.404, 16.755], [0.11, 6.406, 15.126], [9.241, 5.607, 11.832], [7.12, 7.08, 15.855], [7.68, 1.876, 15.233], [3.656, 9.459, 20.028], [5.086, 7.685, 14.323]]}, "structure_after_r2SCAN": {"cell_angstrom": [10.5, 10.5, 29.0], "elements": "Si O O O O O O O O O Si O Si O O Si Si Si O O O O Si O O O O O Si O O Si O O O Si Si O O O O O O O O Si O Si O O Si Si Si O Si Si Si Si O O Si O O Si O O O Si O O Si O O O Hf Hf Hf O O Hf Hf O O O O Hf O O O Hf O O Hf O O O Hf O O Hf Hf Hf O Hf O O O O Hf O Hf O O O Hf Hf O O O O Hf O Hf O Hf O O O O Hf O O O O O O O Hf O O O O Hf Hf O Lu Lu Lu O O O Ga O O O Lu Lu O Ga Lu O O O O", "tags": "10111111100010110000100100100100111111000100100010111111100011001100011121121111111122221112121212122121122122222111212221212212122211211121122211111111111111111111", "positions_angstrom": [[6.502, 4.563, 11.717], [1.604, 3.578, 8.681], [8.768, 1.599, 9.94], [10.266, 4.444, 10.422], [10.079, 5.748, 13.488], [8.447, 9.59, 9.747], [6.363, 1.556, 11.127], [5.996, 4.572, 10.159], [2.491, 0.293, 9.966], [5.848, 6.997, 9.044], [1.526, 3.075, 7.148], [8.261, 9.441, 5.417], [7.923, 2.02, 11.263], [1.726, 1.472, 7.083], [6.49, 1.019, 17.759], [2.981, 5.51, 11.884], [8.939, 3.014, 6.063], [4.393, 4.19, 7.09], [9.164, 0.213, 7.54], [5.529, 4.785, 6.032], [3.893, 0.759, 12.102], [5.599, 0.946, 6.246], [9.341, 0.075, 5.922], [0.279, 8.257, 10.126], [7.541, 5.536, 7.601], [2.897, 3.779, 6.485], [7.323, 5.377, 17.447], [0.413, 10.182, 5.661], [8.28, 0.438, 8.861], [1.925, 6.82, 11.774], [4.138, 5.215, 8.323], [7.196, 8.347, 6.049], [2.322, 4.264, 11.103], [8.969, 8.177, 11.961], [1.314, 1.171, 12.357], [7.787, 5.874, 15.923], [1.667, 7.42, 10.246], [3.308, 5.402, 13.418], [1.435, 9.415, 7.901], [3.192, 10.084, 6.012], [8.231, 4.339, 5.36], [8.521, 1.273, 12.611], [5.116, 2.912, 7.786], [6.744, 0.899, 8.575], [8.505, 6.941, 9.734], [7.1, 5.345, 6.042], [7.702, 2.66, 7.087], [7.386, 6.855, 8.545], [1.518, 6.084, 9.355], [7.171, 6.848, 5.362], [1.237, 4.551, 9.891], [4.988, 5.721, 9.6], [2.407, 10.746, 11.598], [7.913, 3.644, 11.568], [2.9, 9.656, 8.89], [9.186, 8.324, 10.373], [5.505, 0.516, 12.069], [1.708, 10.411, 6.644], [7.702, 8.119, 7.579], [9.097, 1.572, 5.271], [5.415, 7.801, 15.549], [8.093, 9.808, 14.089], [4.488, 10.1, 8.241], [6.295, 1.896, 7.384], [2.947, 8.236, 9.649], [1.989, 9.291, 12.161], [5.653, 8.899, 6.067], [4.717, 10.113, 6.632], [10.487, 3.394, 6.574], [5.331, 9.289, 16.131], [7.599, 0.833, 13.987], [4.176, 6.109, 10.934], [4.88, 6.39, 23.366], [2.669, 9.975, 14.873], [5.301, 6.059, 18.175], [6.319, 9.893, 21.84], [2.788, 4.594, 15.346], [6.014, 8.028, 18.172], [1.142, 9.861, 19.768], [7.94, 1.012, 19.17], [5.028, 9.938, 18.026], [3.89, 2.93, 14.697], [6.717, 2.993, 19.636], [6.575, 6.16, 19.768], [2.438, 6.392, 23.315], [1.068, 2.892, 21.834], [10.131, 9.892, 23.366], [5.204, 1.143, 21.548], [1.9, 6.451, 15.251], [6.0, 3.227, 14.688], [0.815, 8.054, 17.574], [10.453, 8.142, 21.552], [5.378, 2.724, 18.115], [5.205, 8.141, 21.553], [5.97, 9.514, 11.837], [10.454, 4.643, 21.55], [1.264, 9.738, 16.289], [2.438, 2.892, 23.308], [7.374, 4.736, 14.884], [8.984, 4.64, 22.943], [6.322, 2.892, 21.844], [8.277, 4.65, 19.191], [10.131, 6.391, 23.366], [7.658, 8.253, 19.298], [1.205, 0.97, 17.491], [5.204, 4.641, 21.552], [2.48, 1.14, 21.352], [5.618, 3.858, 12.814], [1.069, 6.393, 21.84], [2.438, 9.896, 23.313], [3.732, 4.639, 22.94], [7.689, 2.894, 23.322], [7.732, 4.637, 21.359], [3.962, 1.388, 18.094], [2.502, 4.809, 19.24], [2.338, 8.286, 19.139], [7.732, 1.147, 21.359], [2.228, 4.429, 17.321], [7.731, 8.142, 21.358], [4.879, 9.891, 23.364], [3.732, 1.14, 22.938], [10.114, 4.764, 18.237], [6.318, 6.39, 21.842], [4.427, 4.29, 18.991], [3.733, 8.14, 22.941], [7.689, 9.895, 23.313], [6.457, 9.969, 19.773], [2.482, 4.643, 21.354], [2.948, 9.379, 17.475], [8.983, 8.141, 22.942], [10.132, 2.89, 23.363], [10.453, 1.141, 21.548], [1.22, 6.422, 19.669], [9.019, 2.612, 18.591], [4.88, 2.889, 23.366], [1.591, 2.875, 19.538], [3.597, 6.666, 18.968], [2.344, 0.876, 19.202], [7.689, 6.393, 23.315], [8.785, 9.783, 18.717], [8.953, 6.711, 19.232], [2.481, 8.141, 21.358], [1.069, 9.892, 21.838], [8.984, 1.141, 22.942], [0.315, 0.609, 14.995], [2.213, 1.583, 14.301], [6.937, 8.108, 13.028], [0.436, 2.983, 17.312], [9.338, 6.367, 16.19], [1.281, 3.346, 15.214], [4.66, 6.559, 16.285], [10.393, 6.584, 18.105], [5.992, 1.006, 13.58], [0.459, 8.5, 14.612], [7.055, 6.039, 12.112], [2.709, 8.031, 13.817], [10.286, 10.05, 13.287], [5.392, 3.827, 16.53], [0.119, 6.685, 14.873], [9.198, 5.594, 11.75], [7.017, 7.272, 15.384], [7.604, 1.986, 15.088], [3.758, 9.779, 19.656], [4.92, 7.886, 13.99]]}, "run_times": ["melt and quench of 2 cells with the learned potential PET-MAD, 64 runs (164 atoms): 2,304 to 6,166 s each on 4 vCPUs (AMD EPYC, Intel Xeon).", "r²SCAN relaxation, 128 runs (164 atoms): 111 to 1,505 s each on 16 vCPUs (AMD EPYC, Intel Xeon).", "HSE06 single point, 4 runs (164 atoms): 470 to 1,416 s each on 16 vCPUs (AMD EPYC, Intel Xeon)."]}